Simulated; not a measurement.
{"formula": "ZrMoP", "space_group": "Pnma", "property": "orbital make-up of the electronic states", "method": {"name": "r²SCAN, with Löwdin's projections of the states", "program": "our DFT code", "known_error": "In our tests on 61 crystals, our DFT code and VASP agreed within 0.05 eV on a centre and 1 point on a share nine times in ten, but another choice of orbitals often changes a share by 10 to 60% of itself, and typically moves a centre by 0.1 eV, or by 0.3 for an early metal's d and 0.7 for a metal's p."}, "notes": ["Our DFT code projects the states on free atoms' orbitals, made orthogonal by Löwdin's method, and our own script averages over energy, so counts and shares are approximate.", "A shell's centre is the mean energy of the middle 80% of its filled states, over all its element's atoms, and its marks are the means around their 10% and 90% points. Its count includes its share of the bonds, so a formally empty shell has one too.", "Energies are from the Fermi level, and states are counted down to −17 eV. A shell may have gaps between its marks, so its centre is a mean and needn't be a level. Weight in a distant band can pull a mark far out, and the centre too.", "Densities of states are of both spins, and are converged to about 5%, except beside narrow peaks and in dips. Those at the Fermi level are averaged over about 0.1 eV, so beside a steep edge they take in its tail.", "The rest of the states lies in shells that aren't named, such as most elements' outer s, or in no orbital, as between the atoms. Most metals' empty p shells aren't projected on, so their neighbours' counts and shares take in part of that weight."], "values": {"filled_shells": {"Zr 4d": {"electrons_per_atom": 3.2, "centre_eV": -2.9, "lower_mark_eV": -7.3, "upper_mark_eV": -0.6}, "Mo 4d": {"electrons_per_atom": 5.4, "centre_eV": -2.99, "lower_mark_eV": -6.3, "upper_mark_eV": -0.7}, "P 3p": {"electrons_per_atom": 3.6, "centre_eV": -5.07, "lower_mark_eV": -6.5, "upper_mark_eV": -2.8}}, "states_at_the_fermi_level_per_eV_per_atom": 0.74, "mean_states_per_eV_per_atom_in_ranges_from_the_fermi_level": {"−1.5 to 0 eV": 0.41, "−0.3 to 0 eV": 0.61, "0 to 0.3 eV": 0.81, "0 to 1.5 eV": 0.74}, "shares_at_the_fermi_level_percent": {"Mo 4d": 55, "Zr 4d": 32, "P 3p": 6, "the rest": 7}, "states_at_the_fermi_level_per_eV_per_atom_of_its_element": {"Zr 4d": 0.71, "Mo 4d": 1.22, "P 3p": 0.13}}, "structure": {"cell": {"a": 6.84, "b": 3.503, "c": 8.049}, "sites": [["Zr", "4c", 0.036, 0.25, 0.1698], ["Mo", "4c", 0.1402, 0.25, 0.5595], ["P", "4c", 0.262, 0.25, 0.8592]], "relaxed_in": "r²SCAN", "starting_structure": "a calculated one from the Open Quantum Materials Database"}, "ground_state": {"method": "r²SCAN", "program": "our DFT code", "energy_above_hull_meV_per_atom": 79, "magnetic_order": "none"}, "notes_on_the_results": {"notes": ["Within 1.5 eV of the Fermi level the density of states, per eV and atom and averaged over about 0.1 eV, is highest (1.12) at +1.00 eV. It stays above half of that from +0.63 to +1.33 eV. Within 1.5 eV of the Fermi level it is lowest (0.25) at −1.20 eV.", "The remaining notes are on the crystal's structure and ground state.", "The crystal lies 79 meV per atom above another structure of this formula, one from the Materials Project in space group P-62m."]}, "run_times": {"this_property": ["Our DFT code, r²SCAN single point with density of states (12 atoms, 250 k-points, 1,520-point k-mesh for the density of states): 59 s on 16 vCPUs (Intel Xeon)."]}}